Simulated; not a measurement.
{"formula": "RbSn2Br5", "space_group": "I4/mcm", "property": "an insulator's gap by self-consistent GW, the same whatever the starting functional", "method": {"name": "QSGW, starting from the crystal as relaxed in r²SCAN+rVV10", "program": "VASP 6.6.1; our DFT code", "as_run": ["QSGW, by VASP on top of our DFT code's G₀W₀, on the structure that r²SCAN+rVV10 relaxed in our DFT code, without spin–orbit coupling or phonons. Starting from HSE06, the levels and orbitals are iterated in both G and the screening."], "by_quantity": ["band gap, least direct gap: QSGW"], "in_general": "Quasiparticle self-consistent GW iterates the levels and orbitals until they reproduce themselves, so it doesn't depend on the starting functional. Its screening lacks the attraction between electrons and holes and is too weak, so its gaps were 0.55 eV wider than measured ones on average over 154 crystals (Großmann and colleagues, 2025). Spin–orbit coupling and phonons, which both narrow gaps, are left out. Our DFT code calculates the first step and VASP the further cycles. Our own scripts extrapolate the first step in plane waves and k-points, add the cycles' change, corrected for their coarse mesh, and interpolate onto denser bands."}, "notes": ["QSGW, by VASP on top of our DFT code's G₀W₀, on the structure that r²SCAN+rVV10 relaxed in our DFT code, without spin–orbit coupling or phonons. Starting from HSE06, the levels and orbitals are iterated in both G and the screening."], "structure": {"cell": {"a": 8.355, "c": 14.604}, "sites": [["Rb", "4a", 0, 0, 0.25], ["Sn", "8h", 0.1777, 0.6777, 0], ["Br", "4c", 0, 0, 0], ["Br", "16l", 0.1605, 0.6605, 0.364]], "relaxed_in": "r²SCAN+rVV10", "starting_structure": "a calculated one from the Materials Project"}, "values": {"band_gap_by_QSGW_in_eV": 4.62, "least_direct_gap_by_QSGW_in_eV": 4.88}, "notes_on_the_results": {"notes": ["Band gap by QSGW: 4.62 eV, indirect, from a point near k = (0.3, 0.3, 1) to a point near k = (0, 0, 0.6). The least direct gap is 4.88 eV, at a point near k = (0.06, 0.05, 0.98). Here k is in the reciprocal axes of the conventional cell.", "Between the two edge states HSE06 gives a gap of 3.03 eV, one step of GW from it gives 4.09 and QSGW gives 4.62.", "Spin–orbit coupling narrows r²SCAN's gap by 0.07 eV, which isn't included."], "on_the_method": {"caveats": ["The numerical error is about ±0.18 eV, its largest part from interpolating between the mesh's k-points."], "uncertainty_of_the_calculation": {"band gap": "0.18 eV"}}}, "run_times": {"this_calculation": ["Our DFT code, G₀W₀@HSE06 quasiparticle energies with their ground state, 2 runs (16 atoms, 1,229 bands, 100 eV screening cutoff): 41 s (2×2×2 k-mesh) and 78 s (16 k-points) on 16 vCPUs.", "Our DFT code, G₀W₀@r²SCAN quasiparticle energies with their ground state, 2 runs (16 atoms, 1 k-point): 15 s (1,229 bands, 100 eV screening cutoff) and 37 s (1,383 bands, 105 eV screening cutoff) on 4 vCPUs (AMD EPYC).", "Our DFT code, G₀W₀@r²SCAN quasiparticle energies with their ground state (16 atoms, 1 k-point, 2,591 bands, 165 eV screening cutoff): 32 s on 16 vCPUs (Intel Xeon).", "Our DFT code, G₀W₀@r²SCAN quasiparticle energies with their ground state (16 atoms, 1 k-point, 4,990 bands, 260 eV screening cutoff): 2.4 min on 60 vCPUs (Intel Xeon).", "Our DFT code, r²SCAN+rVV10 single point with band energies (16 atoms, 16 k-points, bands at 2 k-points): 11 s on 4 vCPUs (AMD EPYC).", "Our DFT code, r²SCAN single point, 2 runs (16 atoms): 10 s (16 k-points) and 15 s (75 k-points) on 4 vCPUs (AMD EPYC).", "Our DFT code, r²SCAN single point with band energies (16 atoms, 16 k-points, bands at 38 k-points): 8 s on 16 vCPUs (AMD EPYC).", "Our DFT code, r²SCAN single point with band energies, 5 runs (16 atoms, 16 k-points): from 11 s (bands at 3 k-points) to 17 s (bands at 15 k-points) on 4 vCPUs (AMD EPYC), summing to 69 s.", "Our DFT code, r²SCAN+SOC single point with band energies (16 atoms, 16 k-points, with a search for the band edges over many further k-points): 45 s on 16 vCPUs (AMD EPYC)."]}}